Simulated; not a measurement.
{"formula": "Bi2Ga2Al2O9", "space_group": "Pbam", "property": "surface energy and band edges", "of": {"face": "(0 1 0)", "termination": "Bi (out of BiGa), with 2 O at 0.28 Å, Ga (out of BiGa) at 1.39 Å and O at 2.01 Å beneath it as cut"}, "method": {"name": "r²SCAN on a slab, with HSE06 for the band edges that are marked so", "program": "dft", "known_error": "In our tests on ten faces, ionisation energies were on average 0.4 eV off in HSE06 and 0.8 in r²SCAN, and up to 1.1 and 1.7 too low (MgO), and seven faces' affinities 0.3 and 0.4 eV off on average, and up to 0.9 and 1.2; the surface energy is untested."}, "notes": ["The band edges are the crystal's own, and leave out the face's states in the gap.", "The cut isn't flat, but goes round some atoms.", "The slab is bare and stoichiometric. A learned potential (PET-OMat) chose its cut and starting positions, from which r²SCAN relaxed it, with its middle held. A reconstruction may have been missed.", "The remaining notes are on the crystal's structure and ground state.", "With spin–orbit coupling a gap in r²SCAN is usually too narrow, so it needn't be nearer the real one than the gap without."], "caution": "Some of these results are doubtful; see the notes after them.", "values": {"surface_energy_J_per_m2": 0.9, "ionisation_energy_eV": 6.16, "electron_affinity_eV": 2.92, "ionisation_energy_hse06_eV": 6.71, "electron_affinity_hse06_eV": 2.66, "gap_at_face_eV": 2.86, "filled_surface_states_above_valence_top_eV": 0.38, "tensile_surface_stress_averaged_over_directions_N_per_m": 1.5, "outer_atoms_move_out_from_slab_middle_A": {"Bi": -0.06}}, "structure": {"cell": {"a": 7.865, "b": 8.199, "c": 5.763}, "sites": [["Bi", "4g", 0.1694, 0.3346, 0], ["Ga", "4h", 0.1527, 0.6647, 0.5], ["Al", "4e", 0, 0, 0.2578], ["O", "2d", 0, 0.5, 0.5], ["O", "4g", 0.1407, 0.0716, 0], ["O", "4h", 0.1284, 0.0893, 0.5], ["O", "8i", 0.1294, 0.8002, 0.2438]], "relaxed_in": "r²SCAN", "starting_structure": "a calculated one from the Materials Project", "slab": {"atoms": 90, "thickness_A": 24.6, "surface_cell": {"a": 5.76, "b": 7.87, "gamma": 90.0}}}, "ground_state": {"method": "r²SCAN", "program": "dft", "energy_above_hull_meV_per_atom": 0, "magnetic_order": "none"}, "notes_on_the_results": {"notes": ["Relaxed in the learned potential, the crystal itself gains a little by distorting, which may have lowered this surface energy by up to 0.04 J/m².", "The cut breaks 8.8 Al–O (1.93 Å) and 4.4 Bi–O (2.45 Å) bonds per nm², besides 8.8 Bi–O (2.95 Å) contacts, for the two new faces together.", "The values leave out spin–orbit coupling, which takes the crystal's gap from 3.24 to 3.10 eV, and can move both band edges.", "The remaining notes are on the crystal's structure and ground state.", "Learned potentials relaxed some other structures of this formula and put them higher, and DFT didn't calculate them, so one may still be lower.", "Without spin–orbit coupling, a wide gap in r²SCAN of an oxide of Bi is typically within about 10% of the measured edge of absorption."]}, "run_times": {"this_property": ["The learned potential PET-OMat, first guess at the structure, which DFT may not use (30 atoms): 13 s on 4 vCPUs (AMD EPYC).", "The learned potential PET-OMat, screening and relaxations of candidate slabs, 3 runs (at most 128 atoms): from 3.9 min (1 face) to 16 min (13 faces) on 16 vCPUs (AMD EPYC), summing to 29 min.", "r²SCAN relaxation in a fixed cell, 6 runs (cell with vacuum): from 3.0 min (60 atoms, 6 k-points, 7 steps) to 54 min (150 atoms, 6 k-points, 10 steps) on 16 vCPUs, summing to 96 min.", "r²SCAN single point, 6 runs (cell with vacuum): from 68 s (60 atoms, 12 k-points) to 4.4 min (150 atoms, 6 k-points) on 16 vCPUs, summing to 13 min.", "r²SCAN single point, 5 runs: from 18 s (30 atoms, 36 k-points) to 1.7 min (60 atoms, 6 k-points, cell with vacuum) on 4 vCPUs (Intel Xeon), summing to 4.2 min.", "r²SCAN single point with band energies, 3 runs (cell with vacuum): from 9.1 min (90 atoms, 12 k-points, bands at 22 k-points) to 30 min (150 atoms, 6 k-points, bands at 14 k-points) on 16 vCPUs, summing to 48 min.", "r²SCAN single point with band energies, 2 runs (30 atoms, bands at 1 k-point): 18 s (16 k-points) and 18 s (24 k-points) on 4 vCPUs (Intel Xeon).", "HSE06 single point with band energies (30 atoms, 16 k-points, bands at 1 k-point): 1.9 min on 16 vCPUs (AMD EPYC).", "HSE06 single point, 2 runs (60 atoms, 6 k-points, cell with vacuum): 15 to 16 min each on 16 vCPUs.", "Together these used 59 vCPU-hours.", "These runs were for 3 cuts of its faces together."]}}